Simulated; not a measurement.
{"formula": "NiZnGe", "space_group": "I4/mmm", "property": "plasma frequency and Fermi velocity", "method": {"name": "r²SCAN", "program": "The DFT code and BoltzTraP2 26.3.1", "known_error": "In our tests on 28 metals, its plasma frequencies missed the measured ones by 13% in the median and were mostly too high, most of all in the magnets Fe and FeSn, at 1.7 and 2.6 times the measured."}, "notes": ["BoltzTraP2 interpolated the bands from 210 irreducible k-points. The sums over the Fermi surface are at 300 K, without spin–orbit coupling. The plasma frequency is Drude's, unscreened. All electrons are taken to have one mean free path λ, which isn't calculated. Correlations that make electrons heavier are left out."], "caution": "The crystal's structure or ground state is in some doubt; see the notes after the results.", "values": {"plasma_frequency_eV": 6.07, "rms_fermi_velocity_1e5_m_per_s": 7.45, "resistivity_times_mean_free_path_1e-16_ohm_m2": 10.3, "lowest_plasma_frequency_eV": 5.57, "highest_plasma_frequency_eV": 6.31, "resistivity_times_mean_free_path_along_best_axis_1e-16_ohm_m2": 9.52, "resistivity_times_mean_free_path_along_worst_axis_1e-16_ohm_m2": 12.3}, "structure": {"cell": {"a": 3.992, "c": 11.037}, "sites": [["Ni", "4e", 0, 0, 0.1258], ["Zn", "4c", 0, 0.5, 0], ["Ge", "4d", 0, 0.5, 0.25]], "relaxed_in": "r²SCAN", "starting_structure": "a calculated one, made by putting other elements into a structure from the Materials Project or the Crystallography Open Database and relaxing it with the learned potential PET-OMat"}, "ground_state": {"method": "r²SCAN", "program": "dft", "energy_above_hull_meV_per_atom": 32, "magnetic_order": "none"}, "notes_on_the_results": {"notes": ["The plasma frequency is 6.31 eV in the ab plane and 5.57 along c, with a root mean square of 6.07. On their own k-mesh, these sums have 0.37 states per eV and atom at the Fermi level.", "The resistivity times λ is 9.52 × 10⁻¹⁶ Ω m² in the ab plane and 12.3 along c, with a harmonic mean of 10.3.", "The remaining notes are on the crystal's structure and ground state.", "Another structure of this formula, one built by analogy with a form of MgNiGe, in space group Pnma, lies 12 meV per atom below the crystal."]}, "run_times": {"this_property": ["r²SCAN single point with band energies, 3 runs (6 atoms, 512 k-points): from 13 s (bands at 89 k-points) to 26 s (bands at 320 k-points) on 4 vCPUs (AMD EPYC), summing to 55 s.", "BoltzTraP2, band interpolation and Boltzmann transport, 2 runs (6 atoms, 5 bands): 11 s (89 irreducible k-points) and 14 s (210 irreducible k-points) on 4 vCPUs (AMD EPYC).", "Together these used 5.3 vCPU-minutes."]}}